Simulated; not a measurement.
{"formula": "Sr4RhGa", "space_group": "C2/c", "property": "electric field gradients and quadrupole couplings", "method": {"name": "r²SCAN", "program": "dft", "known_error": "These runs use the DFT code's usual PAW data, as the ground state did."}, "notes": ["The gradients are for atoms at rest. Vzz is the tensor's principal value of largest size. A coupling is the size of eQVzz/h, for the isotope's tabulated quadrupole moment Q (Stone, IAEA, INDC(NDS)-0833, 2021). A site's number counts its element's sites in the structure's order.", "The gradients are those of the magnetic state, whose order, uneven filling of the orbitals or slight distortion can give a site a gradient or an asymmetry that the structure's symmetry forbids. Where it makes a site's atoms differ, the largest is given. An NQR line leaves out the hyperfine field of that order, which would split it."], "caution": "Some of these results are doubtful; see the notes after them.", "structure": {"cell": {"a": 9.795, "b": 14.404, "c": 6.792, "beta": 119.3}, "sites": [["Sr", "8f", 0.1187, 0.1703, 0.0799], ["Sr", "8f", 0.2101, 0.4373, 0.2927], ["Rh", "4e", 0, 0.0023, 0.25], ["Ga", "4e", 0, 0.6351, 0.25]], "relaxed_in": "r²SCAN", "starting_structure": "a calculated one from the Alexandria database"}, "values": {"sites": {"Sr1": {"Vzz_1e21_V_per_m2": 4.25, "asymmetry": 0.59, "isotope": "87Sr", "quadrupole_coupling_size_MHz": 31.3, "highest_NQR_line_MHz": 5.07}, "Sr2": {"Vzz_1e21_V_per_m2": -5.24, "asymmetry": 0.87, "isotope": "87Sr", "quadrupole_coupling_size_MHz": 38.6, "highest_NQR_line_MHz": 6.02}, "Rh": {"Vzz_1e21_V_per_m2": -8.57, "asymmetry": 0.06}, "Ga": {"Vzz_1e21_V_per_m2": 6.66, "asymmetry": 0.7, "Vzz_axis": "at 58° to its shortest bond (to Sr)", "isotope": "69Ga", "quadrupole_coupling_size_MHz": 27.5, "highest_NQR_line_MHz": 14.8}}}, "ground_state": {"method": "r²SCAN", "program": "dft", "energy_above_hull_meV_per_atom": null, "magnetic_order": "ferromagnetic", "kind_of_order_is_decided_in_this_method": false}, "notes_on_the_results": {"notes": ["At Sr1, Sr2 and Rh, a coarser mesh of k-points may change the gradient by up to a quarter, or by 0.04 × 10²¹ V/m² where it is small.", "Where the asymmetry is near 1, Vzz's sign and axis say little.", "The remaining notes are on the crystal's structure and ground state.", "The magnetic order is undecided, since the lowest states are too close to rank with confidence. DFT often gives a metal weak moments that the real one lacks, so this one's may not be real.", "We don't give the energy above the hull, which is in doubt."]}, "run_times": {"this_property": ["r²SCAN single point with electric field gradients (12 atoms, 480 k-points, spin-polarised): 2.5 min on 16 vCPUs (Intel Xeon).", "r²SCAN single point with electric field gradients on a coarser k-mesh as a check (12 atoms, 240 k-points, spin-polarised): 1.9 min on 16 vCPUs (Intel Xeon).", "Together these used 71 vCPU-minutes."]}}